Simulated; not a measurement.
{"formula": "CaSiO3", "space_group": "Pm-3m", "property": "dielectric response", "method": {"name": "r²SCAN perturbation theory, at 0 K", "program": "dft", "known_error": "In our tests against measurements, in r²SCAN, electronic permittivities of main-group and closed-shell compounds were typically 4% too high (65 crystals), and static ones under 20 were 4% off (85, mostly measured at room temperature)."}, "notes": ["The indices and the reflectance, at normal incidence, hold well below the gap and above the vibrations, and the polarisability is by Clausius and Mossotti's relation.", "Tensors have x along a and y in the plane of a and b, and a Born tensor is that of the atom at its site's listed position, with a row for each direction of the field.", "The listed frequencies are harmonic, at Γ and transverse, with each degenerate set given once. Stability away from Γ wasn't calculated.", "The remaining notes are on the crystal's structure and ground state.", "The gap in r²SCAN is typically 20 to 30% too narrow, by our tests."], "caution": "The crystal's structure or ground state is in some doubt; see the notes after the results.", "values": {"static_permittivity": 19.9, "electronic_permittivity": 3.55, "ionic_permittivity": 16.4, "refractive_index": 1.88, "principal_refractive_indices": [1.884, 1.884, 1.884], "birefringence": 0.0, "reflectance_below_the_gap": 0.094, "electronic_polarisability_Å3_per_formula_unit": 4.99, "static_permittivity_tensor": [[19.9, 0, 0], [0, 19.9, 0], [0, 0, 19.9]], "electronic_permittivity_tensor": [[3.55, 0, 0], [0, 3.55, 0], [0, 0, 3.55]], "born_charges_e": [{"site": "Ca", "mean": 2.57}, {"site": "Si", "mean": 4.12}, {"site": "O", "mean": -2.23, "tensor": [[-3.04, 0, 0], [0, -1.83, 0], [0, 0, -1.83]]}], "infrared_active_frequencies_cm-1": [234, 418, 738], "permittivity_that_each_adds": [9.64, 6.16, 0.56], "other_optical_frequencies_cm-1": [361], "highest_polar_longitudinal_frequency_cm-1": 900}, "measured": ["Measured on CaSiO3 (amorphous): refractive index 1.628 (at 589 nm, glass).", "Measured on CaSiO3 (wollastonite, P-1): refractive index 1.61 (at 589 nm, anisotropic crystal).", "Measured on CaSiO3 (β, wollastonite, P-1): refractive index 1.61.", "Measured on CaSiO3 (wollastonite, P-1): size of the birefringence 0.014 (at 589 nm, gamma minus alpha).", "Measured on CaSiO3 (wollastonite, triclinic, P-1): size of the birefringence 0.014 (at 589 nm, natural mineral).", "Measured on CaSiO3 (wollastonite, P-1): static permittivity 6 (at 10 kHz).", "Measured on CaSiO3 (wollastonite, P-1): static permittivity 6.6 (ceramic, at 1 MHz).", "Measured on CaSiO3 (wollastonite, P-1): static permittivity 6.6."], "structure": {"cell": {"a": 3.571}, "sites": [["Ca", "1a", 0, 0, 0], ["Si", "1b", 0.5, 0.5, 0.5], ["O", "3c", 0, 0.5, 0.5]], "relaxed_in": "r²SCAN", "starting_structure": "a calculated one from the Materials Project"}, "ground_state": {"method": "r²SCAN", "program": "dft", "energy_above_hull_meV_per_atom": 195, "magnetic_order": "none"}, "notes_on_the_results": {"notes": ["Of the 16.4 that the ions add to the mean permittivity, 9.64 comes from the vibration at 234 cm⁻¹ (kinetic energy 63% Ca and 32% O) and 6.16 from that at 418 cm⁻¹ (68% Si and 30% O). The polar vibrations' mean frequency, weighted by what each adds and taken over inverse squares, is 277 cm⁻¹.", "The lowest optical vibration's kinetic energy is 63% Ca and 32% O, and the highest one's 96% O.", "The structure's symmetry forbids piezoelectricity.", "The remaining notes are on the crystal's structure and ground state.", "The crystal lies 195 meV per atom above another structure of this formula, a measured one (COD 9005777) in space group P-1."]}, "run_times": {"this_property": ["r²SCAN DFPT Γ-point phonons, permittivity and Born charges with their ground state (5 atoms, 256 k-points, further k-points of its own for the field's response): 8 s on 4 vCPUs (Intel Xeon 6975P-C)."]}}